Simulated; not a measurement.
{"formula": "C6O3N6", "space_group": "P6_3/m", "property": "orbital make-up of the electronic states", "method": {"name": "r²SCAN+rVV10, with Löwdin's projections of the states", "program": "our DFT code", "known_error": "In our tests on 61 crystals, our DFT code and VASP agreed within 0.05 eV on a centre and 1 point on a share nine times in ten, but another choice of orbitals often changes a share by 10 to 60% of itself, and typically moves a centre by 0.1 eV, or by 0.3 for an early metal's d and 0.7 for a metal's p."}, "notes": ["Our DFT code projects the states on free atoms' orbitals, made orthogonal by Löwdin's method, and our own script averages over energy, so counts and shares are approximate.", "A shell's centre is the mean energy of the middle 80% of its filled states, over all its element's atoms, and its marks are the means around their 10% and 90% points. Its count includes its share of the bonds, so a formally empty shell has one too.", "Energies are from the valence-band top, and states are counted down to −12 eV. A shell may have gaps between its marks, so its centre is a mean and needn't be a level. Weight in a distant band can pull a mark far out, and the centre too.", "The shares of the highest filled and the lowest empty state are means over any states that are degenerate with them. Those within 0.3 eV can differ, since a flatter band nearby can outweigh that state.", "The rest of the states lies in shells that aren't named, such as most elements' outer s, or in no orbital, as between the atoms.", "The remaining notes are on the crystal's structure and ground state.", "In a crystal of molecules, the gap in r²SCAN+rVV10 was typically 35 to 45% narrower than by G₀W₀ in our tests."], "caution": "Some of these results are doubtful; see the notes after them.", "structure": {"cell": {"a": 9.053, "c": 5.342}, "sites": [["C", "6h", 0.1486, 0.5279, 0.25], ["C", "6h", 0.2044, 0.7095, 0.25], ["O", "6h", -0.0017, 0.4148, 0.25], ["N", "6h", 0.0835, 0.7497, 0.25], ["N", "6h", 0.2156, 0.1968, 0.25]], "relaxed_in": "r²SCAN+rVV10", "starting_structure": "a measured one from the Crystallography Open Database"}, "values": {"filled_shells": {"C 2p": {"electrons_per_atom": 2.4, "centre_eV": -5.63, "lower_mark_eV": -10.8, "upper_mark_eV": -0.3}, "O 2p": {"electrons_per_atom": 4.6, "centre_eV": -2.73, "lower_mark_eV": -6.0, "upper_mark_eV": -0.1}, "N 2p": {"electrons_per_atom": 2.8, "centre_eV": -6.43, "lower_mark_eV": -8.2, "upper_mark_eV": -2.7}}, "shares_within_0.3_eV_of_the_valence_band_top_percent": {"O 2p": 44, "C 2p": 35, "N 2p": 20, "the rest": 1}, "shares_within_0.3_eV_of_the_conduction_band_bottom_percent": {"N 2p": 88, "C 2p": 5, "O 2p": 1, "the rest": 6}, "shares_of_the_highest_filled_state_percent": {"O 2p": 82, "C 2p": 14, "N 2p": 2, "the rest": 2}, "shares_of_the_lowest_empty_state_percent": {"N 2p": 89, "C 2p": 5, "the rest": 6}}, "ground_state": {"method": "r²SCAN+rVV10", "program": "our DFT code", "energy_above_hull_meV_per_atom": 507, "magnetic_order": "none"}, "notes_on_the_results": {"notes": ["What a shell has below the lowest energy that is counted, as in the 2s bands of N, O and F, is left out, so its count can be short. That limit may run through a band here, so the marks and centres of C 2p may depend on it."]}, "run_times": {"this_property": ["Our DFT code, r²SCAN+rVV10 single point with density of states (30 atoms, 80 k-points, 539-point k-mesh for the density of states): 28 s on 16 vCPUs (Intel Xeon)."]}}